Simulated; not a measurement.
{"material": "amorphous Sn₅₂Ga₂₀W₁₉Zn₉ oxide", "family": "amorphous oxide semiconductors", "design": {"base": "Sn", "second": "Zn", "second_percent": 9, "third": "Ga", "third_percent": 20, "fourth": "W", "fourth_percent": 19}, "nominal_atomic_percent": {"Ga": 6.67, "O": 66.67, "Sn": 17.33, "W": 6.33, "Zn": 3.0}, "method": "The learned potential PET-MAD-S 1.6 cooled 6 melts of about 98 atoms (starting temperature 2900 to 3700 K) at 64 to 80 K/ps, with its pressure corrected to DFT's, to 45% of their starting temperature, and then to 300 K in a few ps. r²SCAN+rVV10 then relaxed each glass's atoms and volume at 0 K. Springs kept the hot anions from pairing. So fast a quench leaves more disorder than a real glass has, and the composition may really crystallise or unmix. VASP then calculated the cells in r²SCAN+rVV10 at one k-point, without spin. A cell counts as relaxed if no force is over 0.15 eV/Å. A learned potential proposes how the ions follow a strain or a field, and directions in which it slides are pinned. That can leave one cell's modulus a fifth too high. The moduli are Voigt's averages, an upper bound. Neighbours are counted within 1.32 times the cation's usual distance to its three nearest anions, and their means are over the cations. The mean bond length averages each kind of bond's median. The formation energy is from the elements' crystals and molecules, whose runs had their own cutoff and k-meshes, with no correction. The electrons' responses are plain r²SCAN's. ε∞ is from our DFT code, by perturbation theory on a 3×3×3 mesh, with the cells as VASP had relaxed them. The ions' part of κ is VASP's, with Born charges from a finite field at one k-point. The spectrum is VASP's, of independent electrons on a 3×3×3 mesh, with the empty bands raised by HSE06's shift. Tauc's line is fitted where α is 30,000 to 200,000 per cm, and no gap is given where it ends well below the cells' lowest transitions. The index is at 633 nm, from our DFT code's ε∞, with that spectrum's dispersion.", "check_against_measurements": {"summary": "Against measurements on dense films and bulk glasses of oxides and oxynitrides, this method's mean error, and its root-mean-square error in a change, were: density 1% low and 5% (45 cases); Young's modulus 18% low and 21% (29 cases); index 1% high and 3% (34 cases); dielectric constant κ 3% low and 37% (76 cases); Tauc gap 13% low and 23% (31 cases, and 1 with no value). Over amorphous materials of all sorts, they were 1% high and 2% for 50 bond lengths, and 1% high and 13% for 53 coordination numbers. No formation energy or thermal conductivity was compared. Those cases had ε∞ from VASP's finite field at one k-point, so the index and κ with our DFT code's ε∞ haven't been compared with measurements.", "properties": {"density": {"bar": "met", "least_change_taken_as_resolved": "12%"}, "Young's modulus": {"bar": "missed, with an error in a change of 21% (23% among films), against a bar of 11% and 64% for predicting no change", "least_change_taken_as_resolved": "26%"}, "refractive index": {"bar": "missed, with an error in a change of 4.1% among films, against a bar of 3.5% and 19% for predicting no change", "least_change_taken_as_resolved": "7%"}, "dielectric constant κ": {"bar": "missed, with an error in a change of 37% (45% among films), against a bar of 15% and 90% for predicting no change", "least_change_taken_as_resolved": "57%"}, "mean bond length": {"bar": "missed, with an error in a change of 2.7% among films, against a bar of 2% and 22% for predicting no change", "least_change_taken_as_resolved": "4%"}, "mean coordination number": {"bar": "missed, with an error in a change of 13% (15% among films), against a bar of 10% and 69% for predicting no change", "least_change_taken_as_resolved": "17%"}}}, "density_g_per_cm3": {"mean": 6.243, "standard_error": 0.09, "cells": 6}, "youngs_modulus_gpa": {"mean": 99.728, "standard_error": 4.374, "cells": 5}, "refractive_index": {"mean": 2.058, "standard_error": 0.023, "cells": 4}, "static_dielectric_constant": {"mean": 13.975, "standard_error": 1.045, "cells": 4}, "tauc_gap_ev": {"mean": 3.444, "standard_error": 0.085, "cells": 4}, "mean_coordination": {"mean": 5.289, "standard_error": 0.027, "cells": 6}, "mean_bond_length_angstrom": {"mean": 1.982, "standard_error": 0.002, "cells": 6}, "formation_energy_ev_per_atom": {"mean": -1.881, "standard_error": 0.002, "cells": 6}, "reuss_lower_bound_on_youngs_modulus_gpa": 89.107, "neighbours": {"Ga": {"O": {"number": 4.825, "median_distance_angstrom": 1.916}}, "O": {"Ga": {"number": 0.491, "median_distance_angstrom": 1.916}, "Sn": {"number": 1.486, "median_distance_angstrom": 2.056}, "W": {"number": 0.483, "median_distance_angstrom": 1.832}, "Zn": {"number": 0.191, "median_distance_angstrom": 1.959}}, "Sn": {"O": {"number": 5.725, "median_distance_angstrom": 2.056}}, "W": {"O": {"number": 5.135, "median_distance_angstrom": 1.832}}, "Zn": {"O": {"number": 4.167, "median_distance_angstrom": 1.959}}}, "spectrum": {"note": "Near and below the gap it includes the defect states that so fast a quench leaves.", "photon_energy_ev": [2.4, 2.9, 3.4, 3.9, 4.4, 4.9, 5.4, 5.9, 6.4], "epsilon_2": [0.0, 0.002, 0.078, 0.26, 0.756, 1.481, 2.343, 3.026, 3.297]}, "notes_on_the_results": {"remarks": ["Cell 1 gave no elastic constants. They came out unstable, which this method's noise can cause.", "HSE06's highest filled and lowest empty levels at Γ, which may be a defect's, lie 3.05, 3.07, 3.11, 2.90 eV apart in the cells. It puts the six levels on each side of the gap 1.12 eV further apart, on average, than r²SCAN does.", "Tauc's line is fitted to the cells' mean r²SCAN spectrum of independent electrons, raised by that much, where α is 30,000 to 200,000 cm⁻¹. α first reaches 10,000 cm⁻¹ at 3.60 eV and 100,000 cm⁻¹ at 4.65 eV.", "The cells' own indices are 2.043, 2.112, 2.074, 2.004, and those cells' mean density is 6.301 g/cm³."]}, "run_times": ["r²SCAN response to a field in our DFT code, 4 runs (96 to 101 atoms): 30 to 37 s each on one H100."]}